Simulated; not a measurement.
{"formula": "C11H10Cl2N4OZn", "space_group": "Fdd2", "property": "band gap", "method": {"name": "HSE06, without phonons or spin–orbit coupling, but for the values that name the coupling", "program": "dft"}, "notes": ["HSE06's band edges were sought on its k-mesh, at points where the ground state's bands lie at or near their edges, and where its own levels pointed to a narrower gap. So a place that symmetry doesn't fix is usually taken from those bands, and is only rough.", "Coordinates of k are in the reciprocal axes of the conventional cell."], "structure": {"cell": {"a": 9.725, "b": 17.949, "c": 15.838}, "sites": [["Zn", "8a", 0, 0, 0.0029], ["C", "8a", 0, 0, 0.3195], ["C", "16b", 0.0165, 0.3806, 0.0334], ["C", "16b", 0.0312, 0.1881, 0.5616], ["C", "16b", 0.0355, 0.2781, 0.1293], ["C", "16b", 0.0656, 0.1284, 0.8937], ["C", "16b", 0.1254, 0.4142, 0.0753], ["O", "8a", 0, 0, 0.3967], ["N", "16b", 0.1073, 0.4727, 0.7723], ["N", "16b", 0.1097, 0.0611, 0.9192], ["H", "16b", 0.0186, 0.3475, 0.4294], ["H", "16b", 0.0046, 0.2236, 0.1518], ["H", "16b", 0.0311, 0.0919, 0.48], ["H", "16b", 0.0897, 0.4577, 0.7112], ["H", "16b", 0.0866, 0.2182, 0.8058], ["Cl", "16b", 0.1165, 0.172, 0.3247]], "relaxed_in": "r²SCAN+rVV10", "starting_structure": "a measured one from the Crystallography Open Database"}, "values": {"band_gap_eV": 4.46, "gap_type": "direct", "valence_top_at": "near k = (0, 0.6, 0)", "conduction_bottom_at": "near k = (0, 0.6, 0)", "least_direct_gap_eV": 4.46, "band_gap_with_spin_orbit_eV": 4.46}, "ground_state": {"method": "r²SCAN+rVV10", "program": "dft", "energy_above_hull_meV_per_atom": 191, "band_gap_eV": 3.59, "magnetic_order": "none"}, "notes_on_the_results": {"notes": ["The conduction bands are as low at Γ, to within 0.01 eV.", "Spin–orbit coupling doesn't change the gap in r²SCAN on this structure, and so is taken not to change HSE06's."], "on_the_method": {"known_error": "In our tests on crystals other than halides to which it gave 4 to 6 eV, HSE06 missed 14 measured band gaps by 0.4 eV on average, nearly always too narrow, and 28 edges of absorption by as much, either way."}}, "run_times": {"this_property": ["HSE06 single point with band energies (58 atoms, 2×2×2 k-mesh, bands at 3 k-points): 61 s on 16 vCPUs (AMD EPYC).", "r²SCAN single point (58 atoms, 16 k-points): 39 s on 4 vCPUs (AMD EPYC).", "r²SCAN single point (58 atoms, 4×4×4 k-mesh): 20 s on 16 vCPUs (AMD EPYC).", "r²SCAN single point with band energies, 5 runs (58 atoms, 16 k-points): from 18 s (bands at 13 k-points) to 39 s (bands at 49 k-points) on 16 vCPUs (AMD EPYC), summing to 2.1 min.", "r²SCAN+SOC single point with band energies (58 atoms, 16 k-points, with a search for the band edges over many further k-points): 2.6 min on 16 vCPUs (AMD EPYC).", "Together these used 1.7 vCPU-hours.", "Of these, the runs added for a study of the band edges with spin–orbit coupling (methods run: r²SCAN, r²SCAN+SOC) used 83 vCPU-minutes.", "A calculation may also rest on runs that weren't added for it."]}}